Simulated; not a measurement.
{"series": "Ions by the loss of X from MoF2X2, in the gas", "what_changes": "the ligand X", "about": "These values are gathered from the members' own records, and the series may have further members that aren't given here. A pair of members is compared in the methods that have both. The methods disagree on it if two put it in opposite orders, each by more than any stated margin, and it's otherwise too close to tell if one is within that margin. Signs are counted likewise. A percentage is null where the mean size is within the margin. Agreement between methods doesn't show that they're right.", "quantities": [{"quantity": "the threshold at 0 K of dissociative attachment, with the electron on what is lost, in eV", "methods_and_checks": ["A threshold is the least energy that an electron has to bring for the parts at rest, with no barrier or resonance calculated, and a negative one means that the step gives out energy. Single points in PySCF, in a triple-zeta basis with diffuse functions (quadruple zeta for CCSD(T)), on ωB97X-D3(BJ) structures, with a shared spin–orbit shift and, unless the value is vertical, zero-point energy. A member may never have been made. Each ion has the lowest form that any start reached. Other isomers weren't searched for, and may lie lower. Thresholds of attachment aren't checked against measurements."], "members": [{"member": "e⁻ + MoCp2F2 → MoCpF2 + Cp⁻ (X = Cp)", "note": "The methods disagree on the spin of MoCpF2: the doublet is lower in ωB97M-V, by up to 0.04 eV. The relaxed MoCpF2 is taken as the quartet in every method. ", "ωB97M-V": 0.71, "r²SCAN-D4": 0.77, "B2GP-PLYP-D3(BJ)": 1.08}, {"member": "e⁻ + MoH2F2 → MoHF2 + H⁻ (X = H)", "note": "The singlet of MoH2F2 lies too close to its triplet to be sure of its spin.", "ωB97M-V": 1.82, "PBE0-D3(BJ)": 1.91, "r²SCAN-D4": 1.97, "B2GP-PLYP-D3(BJ)": 2.01, "CCSD(T)": 1.84}, {"member": "e⁻ + MoF2Cl2 → MoF2Cl + Cl⁻ (X = Cl)", "ωB97M-V": -0.32, "PBE0-D3(BJ)": -0.16, "r²SCAN-D4": 0.0, "B2GP-PLYP-D3(BJ)": -0.15, "CCSD(T)": -0.27}]}, {"quantity": "the threshold at 0 K of dissociative ionisation, in eV", "methods_and_checks": ["A threshold is the least energy that an electron has to bring for the parts at rest, with no barrier or resonance calculated, and a negative one means that the step gives out energy. Single points in PySCF, in a triple-zeta basis with diffuse functions (quadruple zeta for CCSD(T)), on ωB97X-D3(BJ) structures, with a shared spin–orbit shift and, unless the value is vertical, zero-point energy. A member may never have been made. Each ion has the lowest form that any start reached. Other isomers weren't searched for, and may lie lower. The check that follows covers only the members that are marked as within it. On 16 measured thresholds of dissociative ionisation (of halomethanes, three hydrides and three carbonyls), ωB97M-V is off by a mean of 0.25 eV (2.1%), which passes the limit of 3% that was set beforehand, as do its trends."], "members": [{"member": "e⁻ + MoCp2F2 → MoCpF2⁺ + Cp + 2 e⁻ (X = Cp)", "note": "The singlet of MoCpF2⁺ lies too close to its triplet to be sure of its spin.", "ωB97M-V": 9.58, "PBE0-D3(BJ)": 9.44, "r²SCAN-D4": 9.38, "B2GP-PLYP-D3(BJ)": 9.94}, {"member": "e⁻ + MoH2F2 → MoHF2⁺ + H + 2 e⁻ (X = H)", "note": "The singlet of MoH2F2 lies too close to its triplet to be sure of its spin.", "ωB97M-V": 11.61, "PBE0-D3(BJ)": 11.54, "r²SCAN-D4": 11.55, "B2GP-PLYP-D3(BJ)": 11.5, "CCSD(T)": 11.56}, {"member": "e⁻ + MoF2Cl2 → MoF2Cl⁺ + Cl + 2 e⁻ (X = Cl)", "ωB97M-V": 12.55, "PBE0-D3(BJ)": 12.6, "r²SCAN-D4": 12.62, "B2GP-PLYP-D3(BJ)": 12.54, "CCSD(T)": 12.51}], "agreement": {"margin": 0.05, "all methods": {"on_each_member's_sign": {"agree": 3, "disagree": 0}, "on_each_pair's_order": {"agree": 3, "disagree": 0}}, "PBE0-D3(BJ) against ωB97M-V": {"on_each_member's_sign": {"agree": 3, "disagree": 0}, "on_each_pair's_order": {"agree": 3, "disagree": 0}, "mean_difference": -0.0533, "mean_absolute_difference_as_percent_of_the_mean_size": 0.8, "mean_absolute_difference_in_changes_between_members_as_percent_of_their_mean_size": 6.4}, "r²SCAN-D4 against ωB97M-V": {"on_each_member's_sign": {"agree": 3, "disagree": 0}, "on_each_pair's_order": {"agree": 3, "disagree": 0}, "mean_difference": -0.0633, "mean_absolute_difference_as_percent_of_the_mean_size": 1.0, "mean_absolute_difference_in_changes_between_members_as_percent_of_their_mean_size": 9.1}, "B2GP-PLYP-D3(BJ) against ωB97M-V": {"on_each_member's_sign": {"agree": 3, "disagree": 0}, "on_each_pair's_order": {"agree": 3, "disagree": 0}, "mean_difference": 0.08, "mean_absolute_difference_as_percent_of_the_mean_size": 1.4, "mean_absolute_difference_in_changes_between_members_as_percent_of_their_mean_size": 15.8}, "CCSD(T) against ωB97M-V": {"on_each_member's_sign": {"agree": 2, "disagree": 0}, "on_each_pair's_order": {"agree": 1, "disagree": 0}, "mean_difference": -0.045, "mean_absolute_difference_as_percent_of_the_mean_size": 0.4, "mean_absolute_difference_in_changes_between_members_as_percent_of_their_mean_size": 1.1}}}, {"quantity": "the threshold at 0 K of dissociative attachment, with the electron on what remains, in eV", "methods_and_checks": ["A threshold is the least energy that an electron has to bring for the parts at rest, with no barrier or resonance calculated, and a negative one means that the step gives out energy. Single points in PySCF, in a triple-zeta basis with diffuse functions (quadruple zeta for CCSD(T)), on ωB97X-D3(BJ) structures, with a shared spin–orbit shift and, unless the value is vertical, zero-point energy. A member may never have been made. Each ion has the lowest form that any start reached. Other isomers weren't searched for, and may lie lower. Thresholds of attachment aren't checked against measurements."], "members": [{"member": "e⁻ + MoCp2F2 → MoCpF2⁻ + Cp (X = Cp)", "ωB97M-V": 1.16, "PBE0-D3(BJ)": 1.19, "r²SCAN-D4": 1.23, "B2GP-PLYP-D3(BJ)": 1.58}, {"member": "e⁻ + MoH2F2 → MoHF2⁻ + H (X = H)", "note": "The singlet of MoH2F2 lies too close to its triplet to be sure of its spin.", "ωB97M-V": 1.25, "PBE0-D3(BJ)": 1.17, "r²SCAN-D4": 1.35, "B2GP-PLYP-D3(BJ)": 1.19, "CCSD(T)": 1.16}, {"member": "e⁻ + MoF2Cl2 → MoF2Cl⁻ + Cl (X = Cl)", "ωB97M-V": 1.58, "PBE0-D3(BJ)": 1.7, "r²SCAN-D4": 1.96, "B2GP-PLYP-D3(BJ)": 1.68, "CCSD(T)": 1.51}], "agreement": {"margin": 0.05, "all methods": {"on_each_member's_sign": {"agree": 3, "disagree": 0}, "on_each_pair's_order": {"agree": 2, "disagree": 1}}, "PBE0-D3(BJ) against ωB97M-V": {"on_each_member's_sign": {"agree": 3, "disagree": 0}, "on_each_pair's_order": {"agree": 2, "disagree": 0, "too_close_to_tell": 1}, "mean_difference": 0.0233, "mean_absolute_difference_as_percent_of_the_mean_size": 5.8, "mean_absolute_difference_in_changes_between_members_as_percent_of_their_mean_size": 47.6}, "r²SCAN-D4 against ωB97M-V": {"on_each_member's_sign": {"agree": 3, "disagree": 0}, "on_each_pair's_order": {"agree": 3, "disagree": 0}, "mean_difference": 0.183, "mean_absolute_difference_as_percent_of_the_mean_size": 13.8, "mean_absolute_difference_in_changes_between_members_as_percent_of_their_mean_size": 73.8}, "B2GP-PLYP-D3(BJ) against ωB97M-V": {"on_each_member's_sign": {"agree": 3, "disagree": 0}, "on_each_pair's_order": {"agree": 2, "disagree": 1}, "mean_difference": 0.153, "mean_absolute_difference_as_percent_of_the_mean_size": 14.5, "mean_absolute_difference_in_changes_between_members_as_percent_of_their_mean_size": 114.3}, "CCSD(T) against ωB97M-V": {"on_each_member's_sign": {"agree": 2, "disagree": 0}, "on_each_pair's_order": {"agree": 1, "disagree": 0}, "mean_difference": -0.08, "mean_absolute_difference_as_percent_of_the_mean_size": 5.7, "mean_absolute_difference_in_changes_between_members_as_percent_of_their_mean_size": 6.1}}}]}